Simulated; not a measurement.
{"formula": "Pd3Pt2Zn2", "space_group": "C2/m", "property": "electric field gradients and quadrupole couplings", "method": {"name": "r²SCAN", "program": "our DFT code", "known_error": "These runs use's own PAW data, which differ from the ground state's."}, "notes": ["The gradients are for atoms at rest. Vzz is the tensor's principal value of largest size. A coupling is the size of eQVzz/h, for the isotope's tabulated quadrupole moment Q (Stone, IAEA, INDC(NDS)-0833, 2021). A site's number counts its element's sites in the structure's order.", "Spin–orbit coupling is left out, which can move the gradients at and beside Pt. In our tests it moved some heavy elements' by next to nothing, and Bi's in Bi₂Se₃ by over half.", "We haven't compared a gradient at Pt with measurement, so the known error doesn't cover it."], "caution": "Some of these results are doubtful; see the notes after them.", "values": {"sites": {"Pd1": {"Vzz_1e21_V_per_m2": 2.51, "asymmetry": 0.31, "isotope": "105Pd", "quadrupole_coupling_size_MHz": 40.0, "highest_NQR_line_MHz": 11.8}, "Pd2": {"Vzz_1e21_V_per_m2": 2.59, "asymmetry": 0.33, "isotope": "105Pd", "quadrupole_coupling_size_MHz": 41.4, "highest_NQR_line_MHz": 12.2}, "Pt": {"Vzz_1e21_V_per_m2": -5.51, "asymmetry": 0.33, "Vzz_axis": "towards a neighbouring Pt"}, "Zn": {"Vzz_1e21_V_per_m2": 2.01, "asymmetry": 0.0, "isotope": "67Zn", "quadrupole_coupling_size_MHz": 5.92, "highest_NQR_line_MHz": 1.78}}}, "structure": {"cell": {"a": 8.829, "b": 3.937, "c": 5.886, "beta": 95.2}, "sites": [["Pd", "2a", 0, 0, 0], ["Pd", "4i", 0.2907, 0, 0.8459], ["Pt", "4i", 0.4154, 0, 0.2996], ["Zn", "4i", 0.1357, 0, 0.4179]], "relaxed_in": "r²SCAN", "starting_structure": "a calculated one from the Alexandria database"}, "ground_state": {"method": "r²SCAN", "program": "our DFT code", "energy_above_hull_meV_per_atom": 49, "magnetic_order": "none"}, "notes_on_the_results": {"notes": ["By Löwdin's projections in our DFT code, Pt's d orbitals hold 9.23 electrons, and dxy + dx²−y² − (dxz + dyz)/2 − dz² is +0.09, with z along the axis of Vzz. These counts move charge from anions to cations, so they compare only between sites with like neighbours, and to about 0.03 electron. A positive imbalance makes Vzz more positive, but uneven p orbitals, which aren't counted, often outweigh it.", "The gradient at Pd1, Pd2 and Pt is what is left of large parts that cancel. In our repeats of gradients over 0.3 × 10²¹ V/m² that passed our other checks, our DFT code's and VASP's sizes differed by over a quarter at 3 of 36 sites of Pd.", "At Pd1, Pd2 and Zn, a coarser mesh of k-points may change the gradient by up to a quarter, or by 0.04 × 10²¹ V/m² where it is small."]}, "run_times": {"this_property": ["Our DFT code, r²SCAN single point with electric field gradients (7 atoms, 4,200 k-points): 82 s on 16 vCPUs (Intel Xeon).", "Our DFT code, r²SCAN single point with electric field gradients on a coarser k-mesh as a check (7 atoms, 1,944 k-points): 91 s on 4 vCPUs (Intel Xeon).", "Our DFT code, r²SCAN single point (7 atoms, 972 k-points): 17 s on 16 vCPUs (AMD EPYC).", "Together these used 32 vCPU-minutes."]}}